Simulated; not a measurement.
{"formula": "Ba3PaZr2O9", "space_group": "P-3m1", "property": "relaxed structure and formation energy", "method": {"name": "r²SCAN", "program": "dft", "known_error": "On compounds of Pa to Cm in our tests, with or without rVV10, it missed over 50 measured formation enthalpies by 0.07 to 0.08 eV per atom and 147 volumes by 2.2% on average. Its competing phases and elements may have used any of our builds. Put on one zero, their energies agreed within 0.13 meV per atom in nine of ten, but about one magnetic run in fifty ended in another state."}, "notes": ["A learned potential took the relaxation's first steps, and DFT finished it. No distortion of lower symmetry was looked for, except any that an order of spins or orbitals brings, so the crystal may be unstable against one.", "The values with spin–orbit coupling rest on a further run, with no atom moved and the spins started along c. All the others leave it out. With Pa to Cm we haven't tested the coupling's effect on the formation energy against measurement, and it can differ much between functionals and between programs.", "The hull is built from a list of measured and predicted phases of these elements, in the same method. Most of those were relaxed by a learned potential and then loosely by DFT, which in a few left the potential's cell as it was.", "In our tests the cohesive energies of 22 transition metals missed by 0.4 eV per atom on average, and a compound carries its elements' errors in proportion.", "In our tests the cohesive energies of Th to Cm missed by up to 1 eV per atom.", "The states at the Fermi level are averaged over about 0.1 eV.", "A label such as Ba1 counts that element's sites, in the structure's order.", "Our list of phases has no other structure of this formula, so none was compared.", "Few compounds of Pa have been made, so a missing competing phase is likelier than usual.", "A partly filled 5f shell has several states in r²SCAN, and a calculation can end in one that is up to 0.1 eV per atom above the lowest, with another gap and another ranking of the magnetic orders.", "The moments on protactinium are the spins alone, without the orbital moment, which opposes the spin and is usually as large or larger. The real moments on protactinium, and their order, may be quite different, or they may vanish.", "Protactinium has no stable isotope, so this crystal is radioactive.", "r²SCAN can give a metal moments that are too large, or that the real one lacks, and can choose the wrong order."], "caution": "Some of these results are doubtful; see the notes after them.", "structure": {"cell": {"a": 6.068, "c": 7.464}, "sites": [["Ba", "1a", 0, 0, 0], ["Ba", "2d", "1/3", "2/3", 0.326], ["Pa", "1b", 0, 0, 0.5], ["Zr", "2d", "1/3", "2/3", 0.8408], ["O", "3e", 0.5, 0, 0], ["O", "6i", 0.1721, 0.8279, 0.6765]], "relaxed_in": "r²SCAN", "before_relaxation": {"source": "a calculated one from the Alexandria database", "space_group": "P-3m1", "cell": {"a": 6.117, "c": 7.517}, "sites": [["Ba", "1a", 0, 0, 0], ["Ba", "2d", "1/3", "2/3", 0.3249], ["Pa", "1b", 0, 0, 0.5], ["Zr", "2d", "1/3", "2/3", 0.8411], ["O", "3e", 0.5, 0, 0], ["O", "6i", 0.1697, 0.8303, 0.6726]]}}, "values": {"formation_energy_eV_per_atom": -3.543, "energy_above_hull_meV_per_atom": 23, "cohesive_energy_eV_per_atom": 6.84, "band_gap_eV": 0.0, "states_at_fermi_level_per_eV_per_atom": 0.18, "unenhanced_sommerfeld_coefficient_mJ_per_K2_per_mol_of_atoms": 0.43, "density_g_per_cm3": 6.76, "volume_Å3_per_atom": 15.87, "magnetic_order": "ferromagnetic", "kind_of_order_is_decided_in_this_method": false, "net_moment_μB_per_formula_unit": 0.99, "formation_energy_with_spin_orbit_eV_per_atom": -3.545, "band_gap_with_spin_orbit_eV": 0.0, "states_at_fermi_level_with_spin_orbit_per_eV_per_atom": 0.21, "dimensions_of_bonding": 3, "is_polar": false, "nearest_neighbours_Å": {"Zr–O": 2.09, "Pa–O": 2.24, "Ba–O": 3.0}, "neighbours": {"Ba1": "12 O (6 at 3.02 and 6 at 3.03 Å) [BaO₁₂ cuboctahedron]", "Ba2": "12 O (3 at 3.00, 6 at 3.03 and 3 at 3.12 Å) [BaO₁₂ cuboctahedron]", "Pa": "6 O at 2.24 Å [PaO₆ octahedron]", "Zr": "6 O (3 at 2.09 and 3 at 2.12 Å) [ZrO₆ octahedron]", "O1": "2 Zr at 2.12 Å (180° apart) and 4 Ba (2 at 3.00 and 2 at 3.03 Å)", "O2": "1 Zr at 2.09 Å, 1 Pa at 2.24 Å and 4 Ba (1 at 3.02, 2 at 3.03 and 1 at 3.12 Å)"}, "shortest_distances_of_other_pairs_Å": {"Ba–Zr": 3.62, "Ba–Pa": 3.73}, "lowest_mixture_of_other_formulas": [{"formula": "BaZrO3", "space_group": "Pm-3m", "share_of_atoms": 0.667, "formation_energy_eV_per_atom": -3.596, "structure_is_from": "the Materials Project"}, {"formula": "BaPaO3", "space_group": "Pnma", "share_of_atoms": 0.333, "formation_energy_eV_per_atom": -3.506, "structure_is_by_analogy": true}], "energy_above_that_mixture_meV_per_atom": 23}, "notes_on_the_results": {"notes": ["Through its 12 O, Ba1 shares faces with 6 Ba, 2 Pa and 6 Zr, and corners with 12 Ba. Through its 12 O, Ba2 shares faces with 6 Ba, 3 Pa and 5 Zr, and corners with 12 Ba. Through its 6 O, Pa shares faces with 8 Ba, and corners with 6 Zr. Through its 6 O, Zr shares faces with 8 Ba, and corners with 3 Pa and 3 Zr (Zr–O–Zr 180°).", "The formation energy is relative to bcc Ba, tetragonal Pa, ω-Zr (lower in r²SCAN than its usual form) and O₂ molecules.", "The magnetic order is undecided, since the lowest states are too close to rank with confidence.", "Its Fermi level lies about 0.1 eV above a gap of about 4.0 eV, with 1 electron between them for every 15 atoms. r²SCAN puts the filled 5f levels of protactinium too high and the empty ones too low, which can close a gap, and then makes its magnetic order unreliable. Such salts are usually insulators, so the real crystal may well have a gap."]}, "run_times": {"relaxation_and_ground_state": ["The learned potential PET-MAD, first guess at the structure, which DFT may not use (15 atoms): 12 s on 4 vCPUs (AMD EPYC).", "r²SCAN single point, 6 runs (15 atoms): from 15 s (36 k-points, spin-polarised) to 38 s (144 k-points, spin-polarised, light settings) on 4 vCPUs (Intel Xeon), summing to 2.8 min.", "r²SCAN single point, 13 runs: from 11 s (15 atoms, 100 k-points, spin-polarised, light settings) to 91 s (30 atoms, 224 k-points, spin-polarised) on 16 vCPUs, summing to 5.1 min.", "r²SCAN relaxation, 2 runs (15 atoms, 144 k-points, 7 steps): 14 s and 25 s (spin-polarised) on 16 vCPUs (Intel Xeon).", "r²SCAN single point with band energies, 2 runs (15 atoms, 448 k-points, spin-polarised): 17 s (bands at 7 k-points) and 25 s (bands at 117 k-points) on 16 vCPUs (Intel Xeon).", "r²SCAN single point with density of states (15 atoms, 100 k-points, 800-point k-mesh for the density of states, spin-polarised): 20 s on 16 vCPUs (Intel Xeon).", "r²SCAN+SOC single point with density of states (15 atoms, 100 k-points, 800-point k-mesh for the density of states): 55 s on 16 vCPUs (Intel Xeon).", "Together these used 2.2 vCPU-hours."]}}